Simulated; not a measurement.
{"formula": "Mg2Pd3Au4", "space_group": "C2/m", "property": "orbital make-up of the electronic states", "method": {"name": "r²SCAN, with Löwdin's projections of the states", "program": "our DFT code", "known_error": "In our tests on 61 crystals, our DFT code and VASP agreed within 0.05 eV on a centre and 1 point on a share nine times in ten, but another choice of orbitals often changes a share by 10 to 60% of itself, and typically moves a centre by 0.1 eV, or by 0.3 for an early metal's d and 0.7 for a metal's p."}, "notes": ["Our DFT code projects the states on free atoms' orbitals, made orthogonal by Löwdin's method, and our own script averages over energy, so counts and shares are approximate.", "A shell's centre is the mean energy of the middle 80% of its filled states, over all its element's atoms, and its marks are the means around their 10% and 90% points. Its count includes its share of the bonds, so a formally empty shell has one too.", "Energies are from the Fermi level, and states are counted down to −12 eV. A shell may have gaps between its marks, so its centre is a mean and needn't be a level. Weight in a distant band can pull a mark far out, and the centre too.", "Densities of states are of both spins, and are converged to about 5%, except beside narrow peaks and in dips. Those at the Fermi level are averaged over about 0.1 eV, so beside a steep edge they take in its tail.", "These states are calculated without spin–orbit coupling, which would split Au 5d."], "caution": "Some of these results are doubtful; see the notes after them.", "values": {"filled_shells": {"Pd 4d": {"electrons_per_atom": 9.5, "centre_eV": -2.46, "lower_mark_eV": -5.0, "upper_mark_eV": -1.1}, "Au 5d": {"electrons_per_atom": 9.8, "centre_eV": -4.59, "lower_mark_eV": -6.0, "upper_mark_eV": -2.3}}, "states_at_the_fermi_level_per_eV_per_atom": 0.3, "mean_states_per_eV_per_atom_in_ranges_from_the_fermi_level": {"−1.5 to 0 eV": 0.74, "−0.3 to 0 eV": 0.34, "0 to 0.3 eV": 0.29, "0 to 1.5 eV": 0.28}, "shares_at_the_fermi_level_percent": {"Pd 4d": 28, "Au 5d": 11, "the rest": 60}, "states_at_the_fermi_level_per_eV_per_atom_of_its_element": {"Pd 4d": 0.26, "Au 5d": 0.076}}, "structure": {"cell": {"a": 9, "b": 4.056, "c": 8.503, "beta": 108.48}, "sites": [["Mg", "4i", 0.3304, 0, 0.7712], ["Pd", "2a", 0, 0, 0], ["Pd", "4i", 0.3336, 0, 0.4444], ["Au", "4i", 0.0036, 0, 0.3345], ["Au", "4i", 0.3347, 0, 0.1091]], "relaxed_in": "r²SCAN", "starting_structure": "a calculated one from the Alexandria database"}, "ground_state": {"method": "r²SCAN", "program": "our DFT code", "energy_above_hull_meV_per_atom": 45, "magnetic_order": "none"}, "notes_on_the_results": {"notes": ["Within 1.5 eV of the Fermi level the density of states, per eV and atom and averaged over about 0.1 eV, is highest (1.90) at −1.45 eV. Within 1.5 eV of the Fermi level it is lowest (0.27) at +1.15 eV.", "The rest of the states lies in shells that aren't named, such as most elements' outer s, or in no orbital, as between the atoms. At the Fermi level it is so large that the named shells are a poor description. Most metals' empty p shells aren't projected on, so their neighbours' counts and shares take in part of that weight."]}, "run_times": {"this_property": ["Our DFT code, r²SCAN single point with density of states (9 atoms, 500 k-points, 2,592-point k-mesh for the density of states): 42 s on 16 vCPUs (AMD EPYC)."]}}